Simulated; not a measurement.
{"series": "Responses to fields and strains: Wurtzites with 4 Mg on cation sites and 4 Zr on cation sites, in a cell of 48 formula units, stress-free", "what_changes": "the host", "about": "These values are gathered from the members' own records, and the series may have further members that aren't given here. A pair of members is compared in the methods that have both. The methods disagree on it if two put it in opposite orders, each by more than any stated margin, and it's otherwise too close to tell if one is within that margin. Signs are counted likewise. A percentage is null where the mean size is within the margin. Agreement between methods doesn't show that they're right.", "quantities": [{"quantity": "the wurtzite phase's static permittivity along c", "methods_and_checks": [{"for": ["AlN", "Al0.75Sc0.25N"], "about": "DFT, for one domain at 0 K, from structures that the learned potential PET-MAD proposed. Each functional has its own relaxations. Against measurements, the static permittivity of stress-free cells in r²SCAN+rVV10 had errors of −35 to +15% (9 values) in AlN and its alloys."}, {"for": ["GaN"], "about": "DFT, for one domain at 0 K, from structures that the learned potential PET-MAD proposed. Each functional has its own relaxations. Against measurements, the static permittivity of stress-free cells in r²SCAN+rVV10 had errors of +0 to +1% (2 values) in GaN."}], "members": [{"member": "AlN", "r²SCAN+rVV10": 11.14, "r²SCAN": 11.17, "PBEsol": 11.98, "LDA": 11.68, "HSE06": 11.15}, {"member": "GaN", "r²SCAN+rVV10": 12.31, "r²SCAN": 12.4, "PBEsol": 13.15, "LDA": 12.68, "HSE06": 12.12}, {"member": "Al0.75Sc0.25N", "r²SCAN+rVV10": 14.07, "r²SCAN": 14.01, "PBEsol": 15.39, "LDA": 15.29, "HSE06": 13.98}], "agreement": {"margin": 0.05, "all methods": {"on_each_member's_sign": {"agree": 3, "disagree": 0}, "on_each_pair's_order": {"agree": 3, "disagree": 0}}, "r²SCAN against r²SCAN+rVV10": {"on_each_member's_sign": {"agree": 3, "disagree": 0}, "on_each_pair's_order": {"agree": 3, "disagree": 0}, "mean_difference": 0.02, "mean_absolute_difference_as_percent_of_the_mean_size": 0.5, "mean_absolute_difference_in_changes_between_members_as_percent_of_their_mean_size": 5.1}, "PBEsol against r²SCAN+rVV10": {"on_each_member's_sign": {"agree": 3, "disagree": 0}, "on_each_pair's_order": {"agree": 3, "disagree": 0}, "mean_difference": 1.0, "mean_absolute_difference_as_percent_of_the_mean_size": 8.0, "mean_absolute_difference_in_changes_between_members_as_percent_of_their_mean_size": 16.4}, "LDA against r²SCAN+rVV10": {"on_each_member's_sign": {"agree": 3, "disagree": 0}, "on_each_pair's_order": {"agree": 3, "disagree": 0}, "mean_difference": 0.71, "mean_absolute_difference_as_percent_of_the_mean_size": 5.7, "mean_absolute_difference_in_changes_between_members_as_percent_of_their_mean_size": 29.0}, "HSE06 against r²SCAN+rVV10": {"on_each_member's_sign": {"agree": 3, "disagree": 0}, "on_each_pair's_order": {"agree": 3, "disagree": 0}, "mean_difference": -0.09, "mean_absolute_difference_as_percent_of_the_mean_size": 0.8, "mean_absolute_difference_in_changes_between_members_as_percent_of_their_mean_size": 6.8}}}, {"quantity": "the wurtzite phase's e33, in C/m²", "methods_and_checks": [{"for": ["AlN", "Al0.75Sc0.25N"], "about": "DFT, for one domain at 0 K, from structures that the learned potential PET-MAD proposed. Each functional has its own relaxations. Against measurements, the constants e of stress-free cells in r²SCAN+rVV10 had errors of −13 to +24% (14 values) in AlN and its alloys."}, {"for": ["GaN"], "about": "DFT, for one domain at 0 K, from structures that the learned potential PET-MAD proposed. Each functional has its own relaxations. This quantity wasn't checked against measurements in GaN."}], "members": [{"member": "AlN", "r²SCAN+rVV10": 1.92, "r²SCAN": 1.85, "PBEsol": 2.01, "LDA": 2.1, "HSE06": 1.93}, {"member": "GaN", "r²SCAN+rVV10": 1.25, "r²SCAN": 1.18, "PBEsol": 1.24, "LDA": 1.31, "HSE06": 1.23}, {"member": "Al0.75Sc0.25N", "r²SCAN+rVV10": 2.75, "r²SCAN": 2.63, "PBEsol": 3.02, "LDA": 3.22, "HSE06": 2.78}], "agreement": {"margin": 0.015, "all methods": {"on_each_member's_sign": {"agree": 3, "disagree": 0}, "on_each_pair's_order": {"agree": 3, "disagree": 0}}, "r²SCAN against r²SCAN+rVV10": {"on_each_member's_sign": {"agree": 3, "disagree": 0}, "on_each_pair's_order": {"agree": 3, "disagree": 0}, "mean_difference": -0.0867, "mean_absolute_difference_as_percent_of_the_mean_size": 4.4, "mean_absolute_difference_in_changes_between_members_as_percent_of_their_mean_size": 3.3}, "PBEsol against r²SCAN+rVV10": {"on_each_member's_sign": {"agree": 3, "disagree": 0}, "on_each_pair's_order": {"agree": 3, "disagree": 0}, "mean_difference": 0.117, "mean_absolute_difference_as_percent_of_the_mean_size": 6.2, "mean_absolute_difference_in_changes_between_members_as_percent_of_their_mean_size": 18.7}, "LDA against r²SCAN+rVV10": {"on_each_member's_sign": {"agree": 3, "disagree": 0}, "on_each_pair's_order": {"agree": 3, "disagree": 0}, "mean_difference": 0.237, "mean_absolute_difference_as_percent_of_the_mean_size": 12.0, "mean_absolute_difference_in_changes_between_members_as_percent_of_their_mean_size": 27.3}, "HSE06 against r²SCAN+rVV10": {"on_each_member's_sign": {"agree": 3, "disagree": 0}, "on_each_pair's_order": {"agree": 3, "disagree": 0}, "mean_difference": 0.00667, "mean_absolute_difference_as_percent_of_the_mean_size": 1.0, "mean_absolute_difference_in_changes_between_members_as_percent_of_their_mean_size": 3.3}}}, {"quantity": "the wurtzite phase's d33 with its plane clamped, in pm/V", "methods_and_checks": [{"for": ["AlN", "Al0.75Sc0.25N"], "about": "DFT, for one domain at 0 K, from structures that the learned potential PET-MAD proposed. Each functional has its own relaxations. Against measurements, the constants d of stress-free cells in r²SCAN+rVV10 had errors of −22 to +28% (9 values) in AlN and its alloys."}, {"for": ["GaN"], "about": "DFT, for one domain at 0 K, from structures that the learned potential PET-MAD proposed. Each functional has its own relaxations. This quantity wasn't checked against measurements in GaN."}], "members": [{"member": "AlN", "r²SCAN+rVV10": 6.31, "r²SCAN": 6.1, "PBEsol": 7.27, "LDA": 7.27, "HSE06": 6.45}, {"member": "GaN", "r²SCAN+rVV10": 3.89, "r²SCAN": 3.7, "PBEsol": 4.09, "LDA": 4.06, "HSE06": 3.84}, {"member": "Al0.75Sc0.25N", "r²SCAN+rVV10": 14.59, "r²SCAN": 13.63, "PBEsol": 18.74, "LDA": 19.97, "HSE06": 14.88}], "agreement": {"margin": 0.05, "all methods": {"on_each_member's_sign": {"agree": 3, "disagree": 0}, "on_each_pair's_order": {"agree": 3, "disagree": 0}}, "r²SCAN against r²SCAN+rVV10": {"on_each_member's_sign": {"agree": 3, "disagree": 0}, "on_each_pair's_order": {"agree": 3, "disagree": 0}, "mean_difference": -0.453, "mean_absolute_difference_as_percent_of_the_mean_size": 5.5, "mean_absolute_difference_in_changes_between_members_as_percent_of_their_mean_size": 7.2}, "PBEsol against r²SCAN+rVV10": {"on_each_member's_sign": {"agree": 3, "disagree": 0}, "on_each_pair's_order": {"agree": 3, "disagree": 0}, "mean_difference": 1.77, "mean_absolute_difference_as_percent_of_the_mean_size": 21.4, "mean_absolute_difference_in_changes_between_members_as_percent_of_their_mean_size": 36.9}, "LDA against r²SCAN+rVV10": {"on_each_member's_sign": {"agree": 3, "disagree": 0}, "on_each_pair's_order": {"agree": 3, "disagree": 0}, "mean_difference": 2.17, "mean_absolute_difference_as_percent_of_the_mean_size": 26.3, "mean_absolute_difference_in_changes_between_members_as_percent_of_their_mean_size": 48.7}, "HSE06 against r²SCAN+rVV10": {"on_each_member's_sign": {"agree": 3, "disagree": 0}, "on_each_pair's_order": {"agree": 3, "disagree": 0}, "mean_difference": 0.127, "mean_absolute_difference_as_percent_of_the_mean_size": 1.9, "mean_absolute_difference_in_changes_between_members_as_percent_of_their_mean_size": 3.2}}}, {"quantity": "the wurtzite phase's thickness coupling kt², in %", "methods_and_checks": [{"for": ["AlN", "Al0.75Sc0.25N"], "about": "DFT, for one domain at 0 K, from structures that the learned potential PET-MAD proposed. Each functional has its own relaxations. Against measurements, the coupling of stress-free cells in r²SCAN+rVV10 had errors of −4 to +94% (7 values) in AlN and its alloys."}, {"for": ["GaN"], "about": "DFT, for one domain at 0 K, from structures that the learned potential PET-MAD proposed. Each functional has its own relaxations. This quantity wasn't checked against measurements in GaN."}], "members": [{"member": "AlN", "r²SCAN+rVV10": 10.9, "r²SCAN": 10.3, "PBEsol": 12.1, "LDA": 12.9, "HSE06": 11.2}, {"member": "GaN", "r²SCAN+rVV10": 4.3, "r²SCAN": 3.8, "PBEsol": 4.2, "LDA": 4.5, "HSE06": 4.2}, {"member": "Al0.75Sc0.25N", "r²SCAN+rVV10": 24.4, "r²SCAN": 22.4, "PBEsol": 29.3, "LDA": 32.2, "HSE06": 25.0}], "agreement": {"margin": 0.15, "all methods": {"on_each_member's_sign": {"agree": 3, "disagree": 0}, "on_each_pair's_order": {"agree": 3, "disagree": 0}}, "r²SCAN against r²SCAN+rVV10": {"on_each_member's_sign": {"agree": 3, "disagree": 0}, "on_each_pair's_order": {"agree": 3, "disagree": 0}, "mean_difference": -1.03, "mean_absolute_difference_as_percent_of_the_mean_size": 7.8, "mean_absolute_difference_in_changes_between_members_as_percent_of_their_mean_size": 7.5}, "PBEsol against r²SCAN+rVV10": {"on_each_member's_sign": {"agree": 3, "disagree": 0}, "on_each_pair's_order": {"agree": 3, "disagree": 0}, "mean_difference": 2.0, "mean_absolute_difference_as_percent_of_the_mean_size": 15.7, "mean_absolute_difference_in_changes_between_members_as_percent_of_their_mean_size": 24.9}, "LDA against r²SCAN+rVV10": {"on_each_member's_sign": {"agree": 3, "disagree": 0}, "on_each_pair's_order": {"agree": 3, "disagree": 0}, "mean_difference": 3.33, "mean_absolute_difference_as_percent_of_the_mean_size": 25.3, "mean_absolute_difference_in_changes_between_members_as_percent_of_their_mean_size": 37.8}, "HSE06 against r²SCAN+rVV10": {"on_each_member's_sign": {"agree": 3, "disagree": 0}, "on_each_pair's_order": {"agree": 3, "disagree": 0}, "mean_difference": 0.267, "mean_absolute_difference_as_percent_of_the_mean_size": 2.5, "mean_absolute_difference_in_changes_between_members_as_percent_of_their_mean_size": 3.5}}}, {"quantity": "the wurtzite phase's C33, in GPa", "methods_and_checks": [{"for": ["AlN", "Al0.75Sc0.25N"], "about": "DFT, for one domain at 0 K, from structures that the learned potential PET-MAD proposed. Each functional has its own relaxations. Against measurements, the stiffness of stress-free cells in r²SCAN+rVV10 had errors of −16 to +14% (19 values) in AlN and its alloys."}, {"for": ["GaN"], "about": "DFT, for one domain at 0 K, from structures that the learned potential PET-MAD proposed. Each functional has its own relaxations. Against measurements, the stiffness of stress-free cells in r²SCAN+rVV10 had errors of −2 to +5% (5 values) in GaN."}], "members": [{"member": "AlN", "r²SCAN+rVV10": 304.0, "r²SCAN": 304.0, "PBEsol": 277.0, "LDA": 288.0, "HSE06": 300.0}, {"member": "GaN", "r²SCAN+rVV10": 322.0, "r²SCAN": 319.0, "PBEsol": 303.0, "LDA": 324.0, "HSE06": 320.0}, {"member": "Al0.75Sc0.25N", "r²SCAN+rVV10": 189.0, "r²SCAN": 193.0, "PBEsol": 161.0, "LDA": 161.0, "HSE06": 187.0}], "agreement": {"margin": 1.5, "all methods": {"on_each_member's_sign": {"agree": 3, "disagree": 0}, "on_each_pair's_order": {"agree": 3, "disagree": 0}}, "r²SCAN against r²SCAN+rVV10": {"on_each_member's_sign": {"agree": 3, "disagree": 0}, "on_each_pair's_order": {"agree": 3, "disagree": 0}, "mean_difference": 0.333, "mean_absolute_difference_as_percent_of_the_mean_size": 0.9, "mean_absolute_difference_in_changes_between_members_as_percent_of_their_mean_size": 5.3}, "PBEsol against r²SCAN+rVV10": {"on_each_member's_sign": {"agree": 3, "disagree": 0}, "on_each_pair's_order": {"agree": 3, "disagree": 0}, "mean_difference": -24.7, "mean_absolute_difference_as_percent_of_the_mean_size": 9.1, "mean_absolute_difference_in_changes_between_members_as_percent_of_their_mean_size": 6.8}, "LDA against r²SCAN+rVV10": {"on_each_member's_sign": {"agree": 3, "disagree": 0}, "on_each_pair's_order": {"agree": 3, "disagree": 0}, "mean_difference": -14.0, "mean_absolute_difference_as_percent_of_the_mean_size": 5.6, "mean_absolute_difference_in_changes_between_members_as_percent_of_their_mean_size": 22.6}, "HSE06 against r²SCAN+rVV10": {"on_each_member's_sign": {"agree": 3, "disagree": 0}, "on_each_pair's_order": {"agree": 3, "disagree": 0}, "mean_difference": -2.67, "mean_absolute_difference_as_percent_of_the_mean_size": 1.0, "mean_absolute_difference_in_changes_between_members_as_percent_of_their_mean_size": 1.5}}}]}